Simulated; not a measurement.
{"formula": "Nb3PdAu", "space_group": "I4mm", "property": "relaxed structure and formation energy", "method": {"name": "r²SCAN", "program": "our DFT code", "known_error": "On alloys and other crystals with few anions or none in our tests, it missed measured formation enthalpies by 0.05 eV per atom and volumes by 1.5% on average. Its competing phases and elements may have used one too. Put on one zero, their energies agreed within 0.13 meV per atom in nine of ten, but about one magnetic run in fifty ended in another state."}, "notes": ["A learned potential took the relaxation's first steps, and DFT finished it. No distortion of lower symmetry was looked for, except any that an order of spins or orbitals brings, so the crystal may be unstable against one.", "The values with spin–orbit coupling rest on a further run, with no atom moved. All the others leave it out. In our tests on six compounds, our DFT code and VASP differed by 0.01 eV per atom on average in the coupling's effect on the formation energy.", "The hull is built from a list of measured and predicted phases of these elements, in the same method. Most of those were relaxed by a learned potential and then loosely by DFT, which in a few left the potential's cell as it was.", "In our tests the cohesive energies of 22 transition metals missed by 0.4 eV per atom on average, and a compound carries its elements' errors in proportion.", "The states at the Fermi level are averaged over about 0.1 eV.", "A label such as Nb1 counts that element's sites, in the structure's order.", "The formation energy is relative to bcc Nb, fcc Pd (ferromagnetic in r²SCAN, unlike the real metal; the moments lower it by about 10 meV per atom) and fcc Au.", "Our list of phases has no other structure of this formula, so none was compared."], "structure": {"cell": {"a": 3.352, "c": 15.334}, "sites": [["Nb", "2a", 0, 0, 0], ["Nb", "2a", 0, 0, 0.2051], ["Nb", "2a", 0, 0, 0.6007], ["Pd", "2a", 0, 0, 0.7979], ["Au", "2a", 0, 0, 0.3992]], "relaxed_in": "r²SCAN", "before_relaxation": {"source": "a guess, made by putting other elements into another crystal's structure, and relaxing or resizing it with learned potentials", "space_group": "I4mm", "cell": {"a": 3.352, "c": 15.4}, "sites": [["Nb", "2a", 0, 0, 0], ["Nb", "2a", 0, 0, 0.2083], ["Nb", "2a", 0, 0, 0.6025], ["Pd", "2a", 0, 0, 0.7995], ["Au", "2a", 0, 0, 0.4001]]}}, "values": {"formation_energy_eV_per_atom": -0.244, "energy_above_hull_meV_per_atom": 0, "cohesive_energy_eV_per_atom": 5.61, "band_gap_eV": 0.0, "states_at_fermi_level_per_eV_per_atom": 0.52, "unenhanced_sommerfeld_coefficient_mJ_per_K2_per_mol_of_atoms": 1.22, "density_g_per_cm3": 11.22, "volume_Å3_per_atom": 17.23, "magnetic_order": "none", "formation_energy_with_spin_orbit_eV_per_atom": -0.254, "band_gap_with_spin_orbit_eV": 0.0, "states_at_fermi_level_with_spin_orbit_per_eV_per_atom": 0.53, "dimensions_of_bonding": 3, "is_polar": true, "nearest_neighbours_Å": {"Nb–Pd": 2.76, "Nb–Au": 2.83, "Nb–Nb": 2.83}, "neighbours": {"Nb1": "9 Nb (4 at 2.83, 1 at 3.15 and 4 at 3.35 Å), 4 Au at 2.83 Å and 1 Pd at 3.10 Å", "Nb2": "4 Pd at 2.76 Å, 9 Nb (4 at 2.86, 1 at 3.15 and 4 at 3.35 Å) and 1 Au at 2.98 Å", "Nb3": "12 Nb (4 at 2.83, 4 at 2.86 and 4 at 3.35 Å), 1 Pd at 3.02 Å and 1 Au at 3.09 Å", "Pd": "6 Nb (4 at 2.76, 1 at 3.02 and 1 at 3.10 Å) and 4 Au at 2.83 Å", "Au": "6 Nb (4 at 2.83, 1 at 2.98 and 1 at 3.09 Å) and 4 Pd at 2.83 Å"}, "shortest_distances_of_other_pairs_Å": {"Pd–Pd": 3.35, "Au–Au": 3.35}, "lowest_mixture_of_other_formulas": [{"formula": "Nb3Au2", "space_group": "I4/mmm", "share_of_atoms": 0.5, "formation_energy_eV_per_atom": -0.193, "structure_is_from": "the Materials Project"}, {"formula": "Nb2Pd", "space_group": "Fmmm", "share_of_atoms": 0.4, "formation_energy_eV_per_atom": -0.244, "structure_is_from": "the Materials Project"}, {"formula": "NbPd2", "space_group": "Immm", "share_of_atoms": 0.1, "formation_energy_eV_per_atom": -0.436, "structure_is_from": "the Materials Project"}], "energy_above_that_mixture_meV_per_atom": -6}, "notes_on_the_results": {"notes": ["The relaxed crystal is itself among the listed phases, one built by analogy with a form of V₃PdAu.", "No lower state came from starting with parallel spins."]}, "run_times": {"relaxation_and_ground_state": ["The learned potential PET-MAD, first guess at the structure, which DFT may not use (5 atoms): 9 s on 4 vCPUs (Intel Xeon).", "Our DFT code, r²SCAN single point, 5 runs (5 atoms): from 9 s (512 k-points, light settings) to 17 s (1,125 k-points) on 4 vCPUs (AMD EPYC), summing to 64 s.", "Our DFT code, r²SCAN relaxation (5 atoms, 512 k-points, 6 steps): 18 s on 4 vCPUs (AMD EPYC).", "Our DFT code, r²SCAN single point with band energies (5 atoms, 576 k-points, bands at 223 k-points): 22 s on 4 vCPUs (AMD EPYC).", "Our DFT code, r²SCAN single point with density of states (5 atoms, 243 k-points, 1,944-point k-mesh for the density of states): 19 s on 4 vCPUs (AMD EPYC).", "Our DFT code, r²SCAN+SOC single point with density of states (5 atoms, 243 k-points, 1,944-point k-mesh for the density of states): 19 s on 16 vCPUs (AMD EPYC).", "Together these used 14 vCPU-minutes."]}}